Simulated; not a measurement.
{"material": "amorphous SiO₂/largely crystalline HfO₂ with an oxide layer of 50% Ce and 50% Ge", "family": "dipole layers between amorphous silica and largely crystalline hafnia", "design": {"dopant": "Ge", "codopant": "Ce", "share": 50}, "added_cations_1e14_per_cm2": {"Ce": 3.63, "Ge": 3.63}, "method": "Learned potentials made this structure. NEP89 quenched the two films, and PET-MAD relaxed them, and then, with every mass set to 25 u, melted the middle of the stack at 5000 K, held it at 3200 K for 4.5 ps, cooled it to 1400 K in 9 ps and then to 100 K, and relaxed it. r²SCAN at 500 eV (PAW, Γ point, dipole correction) then relaxed it for up to 12 steps, towards 0.12 eV/Å. Atoms tagged 0 stayed where the potentials put them, and those tagged 2 moved as one body. The undoped stacks' and crystalline oxides' values were calculated beforehand in the DFT code, with the same PAW files. A threshold shift is the vacuum step of a blank, which is the same stack with a layer of HfO₂, less this stack's.", "check_against_measurements": "This method missed its check: for six elements, differences between mean shifts were 0.32 V off, where 0.25 was allowed and predicting no change gives 0.44. That supports a large change's direction, and not its size. The other quantities are unchecked. No measured shift was compared for Ce. No measured shift was compared for Ge.", "limits": "There is no silicon channel, gate metal or fixed charge, and the layer was put at the interface by hand. The potentials have no explicit long-range electrostatics. PET-MAD's energies favour large dipoles more than r²SCAN's do, so it probably exaggerates differences between layers. The slab's free faces can set its gap. The melt's height is fixed by an assumed volume for each oxide, which the added thickness mostly repeats.", "note": "This is one small glass. Its step scatters from glass to glass by 0.6 to 1.2 V, depending on the layer, so only the mean of many is a prediction. A state's shares are as the DFT code divides it among the atoms, and another division would give other shares.", "zero_of_the_shifts": "The blank only adds HfO₂ to HfO₂, which should shift nothing, yet its vacuum step lies 0.26 ± 0.05 V from that of the stack with no layer, for an unknown cause. So the zero of these shifts is unsure by about that much, and those from the blank were mostly more negative than the measured ones.", "threshold_shift_of_all_cells_V": {"mean": -0.392, "standard_error": 0.061, "cells": 122, "mean_from_the_stack_with_no_layer": -0.126}, "r2SCAN": {"vacuum_step_hafnia_less_silica_eV": -1.984, "slab_gap_eV": 1.718, "highest_filled_state_shares": {"Si": 0.03, "O": 0.95, "Hf": 0.0, "Ge": 0.0, "Ce": 0.01}, "lowest_empty_state_shares": {"Si": 0.0, "O": 0.02, "Hf": 0.0, "Ge": 0.0, "Ce": 0.97}, "threshold_shift_V": 1.132, "largest_force_left_eV_per_angstrom": 0.058, "dopants": {"Ce": {"effective_coordination_number": 5.0, "oxygen_bond_angstrom": 2.238, "share_of_its_oxygens_on_Si": 0.42, "share_of_its_oxygens_on_Hf": 0.37}, "Ge": {"effective_coordination_number": 4.19, "oxygen_bond_angstrom": 1.789, "share_of_its_oxygens_on_Si": 0.27, "share_of_its_oxygens_on_Hf": 0.47}}, "Si_O_Si_bridges": 42, "oxygens_on_one_Si": 12, "O_O_bonds": 0}, "structure_from_the_learned_potentials": {"cell_angstrom": [10.5, 10.5, 29.0], "elements": "Si O Si O O O O O O Si O O O O Si Si O Si O Si O O O O Si O Si Si O O Si O O Si Si Si O O O Si O Si O O O Si Si Si Si O O O O O O O O O O O Si Si O O Si O O Si O O O O O O O Hf Hf O O Hf O O O Hf O O Hf O Hf O O Hf O Hf O O Hf Hf O O Hf O O Hf O O O O Hf Hf Hf O O O O O Hf O Hf O O O O O O O O Hf Hf O O O Hf Hf Hf O O O O O O Hf Hf O O O O Ge O Ce O O O O O O O O O Ce Ge O Ce O Ge Ge Ce O", "tags": "000101000011010100011110011110011111011001010010000110010001110111100011112121111121212121212111112212112121222211122122222112111221221212221222111111111111111111111111", "positions_angstrom": [[9.522, 5.212, 6.264], [1.116, 10.161, 7.474], [8.882, 2.516, 6.257], [10.116, 8.171, 12.433], [2.77, 6.05, 5.431], [1.251, 4.111, 14.061], [8.828, 3.955, 5.48], [6.67, 3.954, 8.83], [2.35, 8.626, 5.549], [1.227, 9.735, 5.885], [7.949, 7.987, 14.077], [8.57, 5.984, 12.38], [7.623, 1.512, 5.99], [4.51, 8.168, 10.014], [9.323, 7.994, 6.204], [3.424, 4.551, 8.98], [2.025, 3.406, 5.169], [4.542, 7.228, 8.714], [2.175, 1.933, 7.22], [3.777, 1.182, 10.562], [8.059, 3.168, 12.342], [0.606, 1.255, 9.527], [2.451, 1.889, 11.318], [5.944, 7.46, 7.896], [6.15, 8.318, 6.516], [1.15, 10.141, 11.666], [9.129, 7.226, 13.296], [9.967, 7.972, 9.329], [3.082, 0.639, 9.177], [8.635, 5.38, 7.632], [1.447, 2.0, 5.762], [6.591, 9.712, 10.235], [5.298, 1.886, 10.591], [5.251, 9.186, 11.034], [9.44, 5.482, 11.044], [0.981, 1.144, 11.121], [1.71, 0.561, 5.042], [4.178, 3.152, 8.988], [4.088, 3.278, 12.835], [3.375, 7.465, 6.0], [9.518, 6.581, 5.421], [8.681, 1.722, 11.883], [7.717, 8.217, 6.096], [4.493, 5.728, 9.252], [3.365, 7.484, 7.625], [2.111, 4.739, 6.145], [1.009, 8.519, 11.641], [8.258, 4.146, 8.607], [6.875, 0.624, 7.156], [3.033, 4.495, 7.441], [9.944, 7.774, 7.71], [10.314, 1.92, 11.907], [0.381, 5.213, 11.692], [5.924, 9.937, 6.608], [8.842, 2.826, 7.855], [9.193, 9.282, 9.89], [4.935, 7.755, 5.544], [0.576, 4.932, 6.644], [10.242, 9.147, 5.515], [0.926, 8.086, 10.058], [7.989, 10.312, 9.649], [5.68, 2.69, 9.193], [5.98, 1.523, 8.148], [9.266, 6.698, 9.992], [4.894, 5.012, 14.984], [8.918, 4.263, 10.089], [5.53, 8.664, 12.536], [1.67, 0.915, 8.372], [10.326, 1.927, 5.885], [8.086, 10.448, 8.001], [2.355, 4.6, 10.149], [2.254, 7.807, 12.392], [8.22, 0.524, 12.854], [5.346, 8.436, 15.265], [1.441, 4.656, 23.954], [0.289, 7.595, 16.46], [8.446, 6.101, 22.424], [1.28, 1.009, 20.054], [6.414, 8.816, 18.017], [10.272, 7.985, 19.892], [9.056, 3.854, 14.884], [3.215, 9.071, 18.357], [6.689, 2.265, 21.948], [10.053, 2.339, 19.618], [1.434, 2.212, 23.891], [8.043, 3.611, 19.417], [3.19, 3.508, 23.53], [1.482, 6.332, 20.29], [6.691, 3.515, 23.534], [1.442, 3.515, 20.004], [4.944, 9.906, 23.95], [3.187, 2.505, 19.696], [10.188, 7.508, 21.933], [3.226, 7.663, 19.878], [8.444, 1.209, 20.385], [1.574, 8.938, 20.285], [8.356, 10.199, 17.748], [4.942, 10.208, 18.677], [6.694, 10.235, 22.137], [8.447, 9.913, 23.948], [6.71, 2.215, 19.856], [3.194, 4.979, 22.138], [4.386, 3.519, 15.419], [6.758, 7.726, 19.791], [10.191, 10.234, 22.127], [5.032, 8.861, 20.15], [3.189, 2.258, 21.942], [6.63, 0.894, 18.327], [4.944, 0.849, 22.428], [10.194, 8.762, 23.516], [1.442, 0.846, 22.416], [10.183, 2.262, 21.937], [8.506, 8.938, 19.536], [5.18, 5.702, 16.445], [8.549, 6.459, 20.261], [8.442, 2.22, 23.9], [4.944, 6.097, 22.427], [3.121, 0.954, 18.363], [3.196, 8.76, 23.52], [6.704, 7.513, 21.942], [3.198, 7.506, 21.938], [3.196, 10.231, 22.13], [4.938, 4.658, 23.958], [0.843, 5.501, 16.427], [4.871, 6.311, 20.228], [1.444, 7.465, 23.886], [3.098, 6.401, 18.299], [1.447, 5.038, 18.597], [8.655, 5.315, 18.513], [8.454, 7.469, 23.899], [6.693, 4.986, 22.145], [1.854, 8.284, 15.481], [8.442, 0.853, 22.422], [1.443, 6.092, 22.42], [4.737, 5.211, 18.408], [4.937, 2.215, 23.904], [10.203, 3.995, 18.332], [4.949, 7.466, 23.897], [8.443, 4.663, 23.955], [10.193, 4.979, 22.134], [5.108, 3.522, 19.538], [6.699, 8.763, 23.526], [10.19, 3.509, 23.526], [1.445, 9.906, 23.941], [6.538, 2.258, 14.327], [8.429, 5.828, 16.611], [10.382, 6.675, 18.371], [4.716, 2.313, 14.156], [0.472, 9.26, 18.071], [7.037, 7.326, 16.147], [6.431, 4.986, 14.291], [3.101, 3.904, 18.163], [4.149, 10.34, 11.364], [9.646, 1.176, 18.07], [8.24, 1.262, 10.364], [4.522, 0.605, 14.34], [7.476, 10.376, 15.924], [10.106, 6.597, 14.523], [4.885, 1.055, 20.281], [3.54, 8.208, 14.126], [0.003, 4.868, 14.985], [3.899, 5.929, 14.08], [2.341, 4.534, 12.299], [6.688, 6.164, 18.477], [7.566, 3.656, 13.958], [1.8, 10.163, 18.882], [6.686, 10.159, 14.071], [9.006, 8.486, 16.683]]}, "structure_after_r2SCAN": {"cell_angstrom": [10.5, 10.5, 29.0], "elements": "Si O Si O O O O O O Si O O O O Si Si O Si O Si O O O O Si O Si Si O O Si O O Si Si Si O O O Si O Si O O O Si Si Si Si O O O O O O O O O O O Si Si O O Si O O Si O O O O O O O Hf Hf O O Hf O O O Hf O O Hf O Hf O O Hf O Hf O O Hf Hf O O Hf O O Hf O O O O Hf Hf Hf O O O O O Hf O Hf O O O O O O O O Hf Hf O O O Hf Hf Hf O O O O O O Hf Hf O O O O Ge O Ce O O O O O O O O O Ce Ge O Ce O Ge Ge Ce O", "tags": "000101000011010100011110011110011111011001010010000110010001110111100011112121111121212121212111112212112121222211122122222112111221221212221222111111111111111111111111", "positions_angstrom": [[9.522, 5.212, 6.264], [1.116, 10.161, 7.474], [8.882, 2.516, 6.257], [10.178, 8.07, 12.44], [2.77, 6.05, 5.431], [1.248, 3.829, 14.0], [8.828, 3.955, 5.48], [6.67, 3.954, 8.83], [2.35, 8.626, 5.549], [1.227, 9.735, 5.885], [7.995, 7.844, 14.025], [8.581, 5.892, 12.311], [7.623, 1.512, 5.99], [4.474, 8.182, 9.996], [9.323, 7.994, 6.204], [3.428, 4.545, 8.972], [2.025, 3.406, 5.169], [4.542, 7.228, 8.714], [2.175, 1.933, 7.22], [3.787, 1.17, 10.564], [7.972, 3.055, 12.265], [0.603, 1.243, 9.527], [2.444, 1.858, 11.321], [5.944, 7.46, 7.896], [6.15, 8.318, 6.516], [1.12, 10.126, 11.689], [9.181, 7.087, 13.247], [9.997, 7.948, 9.322], [3.081, 0.628, 9.187], [8.635, 5.38, 7.632], [1.447, 2.0, 5.762], [6.586, 9.687, 10.231], [5.293, 1.894, 10.58], [5.244, 9.166, 11.014], [9.504, 5.411, 11.013], [0.972, 1.119, 11.116], [1.71, 0.561, 5.042], [4.184, 3.151, 8.964], [4.144, 3.07, 12.843], [3.375, 7.465, 6.0], [9.518, 6.581, 5.421], [8.685, 1.644, 11.842], [7.717, 8.217, 6.096], [4.484, 5.73, 9.261], [3.365, 7.484, 7.625], [2.111, 4.739, 6.145], [1.035, 8.502, 11.628], [8.258, 4.146, 8.607], [6.875, 0.624, 7.156], [3.033, 4.495, 7.441], [9.944, 7.774, 7.71], [10.306, 1.901, 11.897], [0.415, 5.139, 11.72], [5.924, 9.937, 6.608], [8.842, 2.826, 7.855], [9.169, 9.216, 9.9], [4.935, 7.755, 5.544], [0.576, 4.932, 6.644], [10.242, 9.147, 5.515], [0.958, 8.107, 10.041], [7.989, 10.265, 9.634], [5.682, 2.691, 9.184], [5.98, 1.523, 8.148], [9.372, 6.637, 9.977], [4.886, 4.824, 14.906], [8.951, 4.209, 10.073], [5.528, 8.582, 12.494], [1.67, 0.915, 8.372], [10.326, 1.927, 5.885], [8.086, 10.448, 8.001], [2.367, 4.545, 10.15], [2.314, 7.833, 12.361], [8.266, 0.428, 12.805], [5.417, 8.244, 15.19], [1.499, 4.321, 23.826], [0.332, 7.312, 16.377], [8.504, 5.766, 22.296], [1.347, 0.683, 19.955], [6.47, 8.481, 17.91], [10.331, 7.667, 19.784], [9.063, 3.603, 14.782], [3.271, 8.754, 18.253], [6.747, 1.931, 21.82], [10.104, 2.034, 19.495], [1.492, 1.878, 23.764], [8.119, 3.278, 19.302], [3.247, 3.174, 23.403], [1.534, 6.009, 20.171], [6.749, 3.18, 23.407], [1.5, 3.188, 19.879], [5.002, 9.572, 23.823], [3.248, 2.184, 19.568], [10.246, 7.173, 21.805], [3.276, 7.336, 19.758], [8.503, 0.868, 20.252], [1.638, 8.618, 20.181], [8.444, 9.91, 17.673], [5.007, 9.875, 18.575], [6.752, 9.9, 22.01], [8.504, 9.578, 23.821], [6.772, 1.899, 19.735], [3.252, 4.644, 22.011], [4.419, 3.336, 15.413], [6.82, 7.386, 19.672], [10.248, 9.9, 21.999], [5.088, 8.526, 20.04], [3.246, 1.923, 21.815], [6.693, 0.561, 18.231], [5.002, 0.515, 22.301], [10.252, 8.427, 23.389], [1.499, 0.512, 22.288], [10.24, 1.927, 21.809], [8.556, 8.606, 19.444], [5.192, 5.538, 16.349], [8.609, 6.127, 20.142], [8.5, 1.885, 23.772], [5.002, 5.763, 22.3], [3.169, 0.639, 18.241], [3.253, 8.426, 23.393], [6.762, 7.179, 21.814], [3.255, 7.172, 21.81], [3.254, 9.896, 22.002], [4.996, 4.324, 23.831], [0.882, 5.228, 16.318], [4.915, 5.973, 20.103], [1.501, 7.13, 23.758], [3.145, 6.089, 18.176], [1.501, 4.716, 18.476], [8.712, 4.992, 18.387], [8.511, 7.135, 23.771], [6.751, 4.651, 22.017], [1.898, 8.043, 15.435], [8.5, 0.519, 22.294], [1.501, 5.758, 22.292], [4.787, 4.903, 18.281], [4.994, 1.881, 23.777], [10.263, 3.685, 18.21], [5.007, 7.131, 23.769], [8.501, 4.329, 23.828], [10.25, 4.645, 22.007], [5.181, 3.192, 19.385], [6.757, 8.428, 23.399], [10.247, 3.175, 23.399], [1.502, 9.572, 23.814], [6.553, 2.064, 14.331], [8.481, 5.539, 16.5], [10.43, 6.363, 18.266], [4.728, 2.101, 14.166], [0.513, 8.953, 17.985], [7.076, 7.074, 16.047], [6.427, 4.814, 14.224], [3.158, 3.59, 18.057], [4.179, 10.341, 11.382], [9.746, 0.884, 17.95], [8.254, 1.212, 10.328], [4.546, 0.393, 14.349], [7.578, 10.135, 15.872], [10.127, 6.371, 14.45], [4.943, 0.732, 20.159], [3.591, 8.073, 14.09], [0.003, 4.619, 14.892], [3.882, 5.731, 14.007], [2.377, 4.362, 12.289], [6.748, 5.827, 18.371], [7.541, 3.47, 13.903], [1.86, 9.848, 18.779], [6.76, 9.998, 14.014], [9.047, 8.194, 16.607]]}, "run_times": ["melt and quench of 2 cells with the learned potential PET-MAD, 64 runs (168 atoms): 2,917 to 5,629 s each on 4 vCPUs (AMD EPYC, Intel Xeon).", "r²SCAN relaxation, 128 runs (168 atoms): 474 to 12,619 s each on 16 vCPUs (AMD EPYC, Intel Xeon).", "HSE06 single point, 4 runs (168 atoms): 518 to 1,249 s each on 16 vCPUs (AMD EPYC, Intel Xeon)."]}